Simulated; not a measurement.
{"series": "A free film of tetragonal (P4₂/nmc) ZrO2 with (110) faces, 4 layers of cations thick, bare", "what_changes": "the strain", "about": "These values are gathered from the members' own records, and the series may have further members that aren't given here. A pair of members is compared in the methods that have both. The methods disagree on it if two put it in opposite orders, each by more than any stated margin, and it's otherwise too close to tell if one is within that margin. Signs are counted likewise. A percentage is null where the mean size is within the margin. Agreement between methods doesn't show that they're right.", "quantities": [{"quantity": "the mean surface energy of its two faces, in J/m²", "methods_and_checks": ["Single points, in VASP unless another code is named, on r²SCAN+rVV10 structures that the learned potential PET-MAD searched, at 0 K with static nuclei. One-shot HSE06 is HSE06's energy and levels on r²SCAN+rVV10's orbitals, without self-consistency. r²SCAN+rVV10's bare surface energies, as means over Wulff shapes, against 17 measured on oxides, nearly all by calorimetry on powders: 28% off on average (our mark is 25%), and 7 are too large in size; the changes between them are 79% off (mark 50%), and 37 of 49 go the right way. This missed our marks. The measurements disagree too: monoclinic ZrO2 has 3.45 J/m² by its heat of solution (Radha et al., 2009), and 1.93 by that of adsorbing water (Drazin and Castro, 2015). r²SCAN+rVV10's shifts of the outer atoms, against 18 from diffraction on TiO2, Al2O3, MgO and ZnO: 64% off on average (our mark is 40%), and 12 are too large in size; 16 of 18 have the right sign. This missed our marks. A search with twice the effort, from another seed, found a lower form, by over 0.02 J/m², in 0 of 40 bare films that keep their phase. The largest gain was 0.00 J/m², or 0% of their mean surface energy. The records give the forms so found, but a film with no such start may have missed as much."], "members": [{"member": "at its crystal's own lattice", "note": "It keeps its phase only while its symmetry is held.", "r²SCAN+rVV10": 2.355, "r²SCAN": 2.098, "PBEsol": 2.031, "LDA": 2.349, "one-shot HSE06": 2.006, "HSE06": 2.005}, {"member": "with its lattice free", "note": "It keeps its phase only while its symmetry is held. It isn't the lowest form, as even at the crystal's own lattice a film that we count as having left this phase lies 0.64 J/m² lower in r²SCAN+rVV10.", "r²SCAN+rVV10": 2.271, "r²SCAN": 2.038, "PBEsol": 1.926, "LDA": 2.172, "one-shot HSE06": 1.914, "HSE06": 1.912}], "agreement": {"margin": 0.02, "all methods": {"on_each_member's_sign": {"agree": 2, "disagree": 0}, "on_each_pair's_order": {"agree": 1, "disagree": 0}}, "r²SCAN against r²SCAN+rVV10": {"on_each_member's_sign": {"agree": 2, "disagree": 0}, "on_each_pair's_order": {"agree": 1, "disagree": 0}, "mean_difference": -0.245, "mean_absolute_difference_as_percent_of_the_mean_size": 10.6, "mean_absolute_difference_in_changes_between_members_as_percent_of_their_mean_size": 28.6}, "PBEsol against r²SCAN+rVV10": {"on_each_member's_sign": {"agree": 2, "disagree": 0}, "on_each_pair's_order": {"agree": 1, "disagree": 0}, "mean_difference": -0.334, "mean_absolute_difference_as_percent_of_the_mean_size": 14.5, "mean_absolute_difference_in_changes_between_members_as_percent_of_their_mean_size": 25.0}, "LDA against r²SCAN+rVV10": {"on_each_member's_sign": {"agree": 2, "disagree": 0}, "on_each_pair's_order": {"agree": 1, "disagree": 0}, "mean_difference": -0.0525, "mean_absolute_difference_as_percent_of_the_mean_size": 2.3, "mean_absolute_difference_in_changes_between_members_as_percent_of_their_mean_size": 110.7}, "one-shot HSE06 against r²SCAN+rVV10": {"on_each_member's_sign": {"agree": 2, "disagree": 0}, "on_each_pair's_order": {"agree": 1, "disagree": 0}, "mean_difference": -0.353, "mean_absolute_difference_as_percent_of_the_mean_size": 15.3, "mean_absolute_difference_in_changes_between_members_as_percent_of_their_mean_size": 9.5}, "HSE06 against r²SCAN+rVV10": {"on_each_member's_sign": {"agree": 2, "disagree": 0}, "on_each_pair's_order": {"agree": 1, "disagree": 0}, "mean_difference": -0.355, "mean_absolute_difference_as_percent_of_the_mean_size": 15.3, "mean_absolute_difference_in_changes_between_members_as_percent_of_their_mean_size": 10.7}}}, {"quantity": "the film's energy over the compound's usual crystal, in meV per cation", "methods_and_checks": ["Single points, in VASP unless another code is named, on r²SCAN+rVV10 structures that the learned potential PET-MAD searched, at 0 K with static nuclei. One-shot HSE06 is HSE06's energy and levels on r²SCAN+rVV10's orbitals, without self-consistency. r²SCAN+rVV10's bare surface energies, as means over Wulff shapes, against 17 measured on oxides, nearly all by calorimetry on powders: 28% off on average (our mark is 25%), and 7 are too large in size; the changes between them are 79% off (mark 50%), and 37 of 49 go the right way. This missed our marks. The measurements disagree too: monoclinic ZrO2 has 3.45 J/m² by its heat of solution (Radha et al., 2009), and 1.93 by that of adsorbing water (Drazin and Castro, 2015). r²SCAN+rVV10's shifts of the outer atoms, against 18 from diffraction on TiO2, Al2O3, MgO and ZnO: 64% off on average (our mark is 40%), and 12 are too large in size; 16 of 18 have the right sign. This missed our marks. A search with twice the effort, from another seed, found a lower form, by over 0.02 J/m², in 0 of 40 bare films that keep their phase. The largest gain was 0.00 J/m², or 0% of their mean surface energy. The records give the forms so found, but a film with no such start may have missed as much."], "members": [{"member": "at its crystal's own lattice", "note": "It keeps its phase only while its symmetry is held.", "r²SCAN+rVV10": 1033.0, "r²SCAN": 945.9, "PBEsol": 917.0, "LDA": 1024.3, "one-shot HSE06": 924.7, "HSE06": 923.2}, {"member": "with its lattice free", "note": "It keeps its phase only while its symmetry is held. It isn't the lowest form, as even at the crystal's own lattice a film that we count as having left this phase lies 0.64 J/m² lower in r²SCAN+rVV10.", "r²SCAN+rVV10": 998.3, "r²SCAN": 921.0, "PBEsol": 873.7, "LDA": 951.1, "one-shot HSE06": 886.6, "HSE06": 884.7}], "agreement": {"margin": 4.0, "all methods": {"on_each_member's_sign": {"agree": 2, "disagree": 0}, "on_each_pair's_order": {"agree": 1, "disagree": 0}}, "r²SCAN against r²SCAN+rVV10": {"on_each_member's_sign": {"agree": 2, "disagree": 0}, "on_each_pair's_order": {"agree": 1, "disagree": 0}, "mean_difference": -82.2, "mean_absolute_difference_as_percent_of_the_mean_size": 8.1, "mean_absolute_difference_in_changes_between_members_as_percent_of_their_mean_size": 28.2}, "PBEsol against r²SCAN+rVV10": {"on_each_member's_sign": {"agree": 2, "disagree": 0}, "on_each_pair's_order": {"agree": 1, "disagree": 0}, "mean_difference": -120.0, "mean_absolute_difference_as_percent_of_the_mean_size": 11.8, "mean_absolute_difference_in_changes_between_members_as_percent_of_their_mean_size": 24.8}, "LDA against r²SCAN+rVV10": {"on_each_member's_sign": {"agree": 2, "disagree": 0}, "on_each_pair's_order": {"agree": 1, "disagree": 0}, "mean_difference": -27.9, "mean_absolute_difference_as_percent_of_the_mean_size": 2.8, "mean_absolute_difference_in_changes_between_members_as_percent_of_their_mean_size": 111.0}, "one-shot HSE06 against r²SCAN+rVV10": {"on_each_member's_sign": {"agree": 2, "disagree": 0}, "on_each_pair's_order": {"agree": 1, "disagree": 0}, "mean_difference": -110.0, "mean_absolute_difference_as_percent_of_the_mean_size": 10.8, "mean_absolute_difference_in_changes_between_members_as_percent_of_their_mean_size": 9.8}, "HSE06 against r²SCAN+rVV10": {"on_each_member's_sign": {"agree": 2, "disagree": 0}, "on_each_pair's_order": {"agree": 1, "disagree": 0}, "mean_difference": -112.0, "mean_absolute_difference_as_percent_of_the_mean_size": 11.0, "mean_absolute_difference_in_changes_between_members_as_percent_of_their_mean_size": 11.0}}}, {"quantity": "the film's gap, in eV", "methods_and_checks": ["Single points, in VASP unless another code is named, on r²SCAN+rVV10 structures that the learned potential PET-MAD searched, at 0 K with static nuclei. One-shot HSE06 is HSE06's energy and levels on r²SCAN+rVV10's orbitals, without self-consistency. The crystals' ionisation energies in HSE06, one-shot or self-consistent, against 9 from photoemission on oxides and GaN: 7% off on average (our mark is 10%), and 3 are too large in size; the changes between them are 71% off (mark 50%), and 24 of 27 go the right way. This missed our marks. A search with twice the effort, from another seed, found a lower form, by over 0.02 J/m², in 0 of 40 bare films that keep their phase. The largest gain was 0.00 J/m², or 0% of their mean surface energy. The records give the forms so found, but a film with no such start may have missed as much. One-shot gaps are wider than self-consistent ones by 10% in TiO2, 32% in CeO2, and within 5% of them in our other compounds that had both."], "members": [{"member": "at its crystal's own lattice", "note": "It keeps its phase only while its symmetry is held.", "r²SCAN+rVV10": 3.49, "one-shot HSE06": 4.7, "HSE06": 4.58}, {"member": "with its lattice free", "note": "It keeps its phase only while its symmetry is held. It isn't the lowest form, as even at the crystal's own lattice a film that we count as having left this phase lies 0.64 J/m² lower in r²SCAN+rVV10.", "r²SCAN+rVV10": 3.51, "one-shot HSE06": 4.69, "HSE06": 4.6}], "agreement": {"margin": 0.05, "all methods": {"on_each_member's_sign": {"agree": 2, "disagree": 0}, "on_each_pair's_order": {"agree": 0, "disagree": 0, "too_close_to_tell": 1}}, "one-shot HSE06 against r²SCAN+rVV10": {"on_each_member's_sign": {"agree": 2, "disagree": 0}, "on_each_pair's_order": {"agree": 0, "disagree": 0, "too_close_to_tell": 1}, "mean_difference": 1.2, "mean_absolute_difference_as_percent_of_the_mean_size": 34.1, "mean_absolute_difference_in_changes_between_members_as_percent_of_their_mean_size": null}, "HSE06 against r²SCAN+rVV10": {"on_each_member's_sign": {"agree": 2, "disagree": 0}, "on_each_pair's_order": {"agree": 0, "disagree": 0, "too_close_to_tell": 1}, "mean_difference": 1.09, "mean_absolute_difference_as_percent_of_the_mean_size": 31.1, "mean_absolute_difference_in_changes_between_members_as_percent_of_their_mean_size": null}}}, {"quantity": "the crystal's ionisation energy through the film's faces, as their mean, in eV", "methods_and_checks": ["Single points, in VASP unless another code is named, on r²SCAN+rVV10 structures that the learned potential PET-MAD searched, at 0 K with static nuclei. One-shot HSE06 is HSE06's energy and levels on r²SCAN+rVV10's orbitals, without self-consistency. The crystals' ionisation energies in HSE06, one-shot or self-consistent, against 9 from photoemission on oxides and GaN: 7% off on average (our mark is 10%), and 3 are too large in size; the changes between them are 71% off (mark 50%), and 24 of 27 go the right way. This missed our marks. A search with twice the effort, from another seed, found a lower form, by over 0.02 J/m², in 0 of 40 bare films that keep their phase. The largest gain was 0.00 J/m², or 0% of their mean surface energy. The records give the forms so found, but a film with no such start may have missed as much. One-shot gaps are wider than self-consistent ones by 10% in TiO2, 32% in CeO2, and within 5% of them in our other compounds that had both."], "members": [{"member": "at its crystal's own lattice", "note": "It keeps its phase only while its symmetry is held.", "r²SCAN+rVV10": 8.17, "one-shot HSE06": 8.89, "HSE06": 8.92}, {"member": "with its lattice free", "note": "It keeps its phase only while its symmetry is held. It isn't the lowest form, as even at the crystal's own lattice a film that we count as having left this phase lies 0.64 J/m² lower in r²SCAN+rVV10.", "r²SCAN+rVV10": 8.26, "one-shot HSE06": 8.99, "HSE06": 9.02}], "agreement": {"margin": 0.05, "all methods": {"on_each_member's_sign": {"agree": 2, "disagree": 0}, "on_each_pair's_order": {"agree": 1, "disagree": 0}}, "one-shot HSE06 against r²SCAN+rVV10": {"on_each_member's_sign": {"agree": 2, "disagree": 0}, "on_each_pair's_order": {"agree": 1, "disagree": 0}, "mean_difference": 0.725, "mean_absolute_difference_as_percent_of_the_mean_size": 8.8, "mean_absolute_difference_in_changes_between_members_as_percent_of_their_mean_size": 11.1}, "HSE06 against r²SCAN+rVV10": {"on_each_member's_sign": {"agree": 2, "disagree": 0}, "on_each_pair's_order": {"agree": 1, "disagree": 0}, "mean_difference": 0.755, "mean_absolute_difference_as_percent_of_the_mean_size": 9.2, "mean_absolute_difference_in_changes_between_members_as_percent_of_their_mean_size": 11.1}}}]}